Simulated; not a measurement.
{"formula": "LaRh3", "space_group": "R-3m", "property": "plasma frequency and Fermi velocity", "method": {"name": "r²SCAN", "program": "The DFT code and BoltzTraP2 26.3.1", "known_error": "In our tests on 28 metals, its plasma frequencies missed the measured ones by 13% in the median and were mostly too high, most of all in the magnets Fe and FeSn, at 1.7 and 2.6 times the measured."}, "notes": ["BoltzTraP2 interpolated the bands from 728 irreducible k-points. The sums over the Fermi surface are at 300 K, without spin–orbit coupling. The plasma frequency is Drude's, unscreened. All electrons are taken to have one mean free path λ, which isn't calculated. Correlations that make electrons heavier are left out."], "structure": {"cell": {"a": 5.318, "c": 26.576}, "sites": [["La", "3a", 0, 0, 0], ["La", "6c", 0, 0, 0.1382], ["Rh", "3b", 0, 0, 0.5], ["Rh", "6c", 0, 0, 0.3324], ["Rh", "18h", 0.1674, 0.8326, 0.2525]], "relaxed_in": "r²SCAN", "starting_structure": "a measured one from the Crystallography Open Database"}, "values": {"plasma_frequency_eV": 3.64, "rms_fermi_velocity_1e5_m_per_s": 3.05, "resistivity_times_mean_free_path_1e-16_ohm_m2": 12.2, "lowest_plasma_frequency_eV": 3.17, "highest_plasma_frequency_eV": 3.85, "resistivity_times_mean_free_path_along_best_axis_1e-16_ohm_m2": 11.4, "resistivity_times_mean_free_path_along_worst_axis_1e-16_ohm_m2": 14.1}, "ground_state": {"method": "r²SCAN", "program": "dft", "energy_above_hull_meV_per_atom": 0, "magnetic_order": "none"}, "notes_on_the_results": {"notes": ["The plasma frequency is 3.85 eV in the ab plane and 3.17 along c, with a root mean square of 3.64.", "The resistivity times λ is 11.4 × 10⁻¹⁶ Ω m² in the ab plane and 14.1 along c, with a harmonic mean of 12.2."]}, "run_times": {"this_property": ["r²SCAN single point with band energies (12 atoms, 242 k-points, bands at 48 k-points): 21 s on 4 vCPUs (AMD EPYC).", "r²SCAN single point with band energies, 6 runs (12 atoms, 242 k-points): from 10 s (bands at 132 k-points) to 41 s (bands at 728 k-points) on 16 vCPUs (AMD EPYC), summing to 2.1 min.", "BoltzTraP2, band interpolation and Boltzmann transport, 4 runs (12 atoms, 8 bands): from 3 s (48 irreducible k-points) to 6 s (728 irreducible k-points) on 4 vCPUs (AMD EPYC), summing to 16 s.", "Together these used 36 vCPU-minutes."]}}